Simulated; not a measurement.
{"formula": "Mo2FeCo3", "space_group": "P6_3/mmc", "property": "Bader charges", "method": {"name": "r²SCAN, with Bader's analysis of the density", "program": "our DFT code", "known_error": "In our tests on over 100 crystals, our DFT code's and VASP's mean charges of an element differed by 0.01 e in the median, and by about 0.3 e at most, in perchlorates, where our DFT code's match a calculation with all the electrons."}, "notes": ["A Bader charge is not an oxidation state: in a salt it's usually smaller, and in an alloy it also counts how the atoms share the space.", "Our own script averages the atoms' charges, and gives any maximum of the density on a bond between two like atoms of a non-metal or metalloid to those atoms.", "Electrons between the atoms, as in an electride, count as an atom's unless the density has a maximum there.", "The remaining notes are on the crystal's structure and ground state.", "r²SCAN puts the magnetic metals Cr, Fe and Co too low in energy beside many of their compounds, so one that has been made can seem unstable, most of all where that element is among its competing phases.", "r²SCAN can give a metal moments that are too large, or that the real one lacks, and can choose the wrong order."], "values": {"mean_charges_e": {"Mo": 0.43, "Fe": 0.03, "Co": -0.3}, "mean_basin_volumes_Å3": {"Mo": 14.9, "Fe": 10.8, "Co": 11.3}}, "structure": {"cell": {"a": 4.764, "c": 7.593}, "sites": [["Mo", "4f", "1/3", "2/3", 0.0561], ["Fe", "2a", 0, 0, 0], ["Co", "6h", 0.8292, 0.6584, 0.25]], "relaxed_in": "r²SCAN", "starting_structure": "a calculated one from the Alexandria database"}, "ground_state": {"method": "r²SCAN", "program": "our DFT code", "energy_above_hull_meV_per_atom": 147, "magnetic_order": "ferromagnetic"}, "run_times": {"this_property": ["Our DFT code, r²SCAN single point with Bader charges (12 atoms, 847 k-points, spin-polarised): 37 s on 16 vCPUs (Intel Xeon)."]}}